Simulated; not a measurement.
{"formula": "InSn2GeTe4", "space_group": "P2/m", "property": "Bader charges", "method": {"name": "r²SCAN+rVV10, with Bader's analysis of the density", "program": "our DFT code", "known_error": "In our tests on over 100 crystals, our DFT code's and VASP's mean charges of an element differed by 0.01 e in the median, and by about 0.3 e at most, in perchlorates, where our DFT code's match a calculation with all the electrons."}, "notes": ["A Bader charge is not an oxidation state: in a salt it's usually smaller, and in an alloy it also counts how the atoms share the space.", "Our own script averages the atoms' charges, and gives any maximum of the density on a bond between two like atoms of a non-metal or metalloid to those atoms.", "Electrons between the atoms, as in an electride, count as an atom's unless the density has a maximum there.", "The values leave out spin–orbit coupling."], "values": {"mean_charges_e": {"In": 0.67, "Sn": 0.67, "Ge": 0.43, "Te": -0.61}, "mean_basin_volumes_Å3": {"In": 22.8, "Sn": 25.2, "Ge": 21.2, "Te": 35.7}}, "structure": {"cell": {"a": 7.591, "b": 4.363, "c": 7.594, "beta": 109.3}, "sites": [["In", "1a", 0, 0, 0], ["Sn", "1e", 0.5, 0.5, 0], ["Sn", "1g", 0.5, 0, 0.5], ["Ge", "1f", 0, 0.5, 0.5], ["Te", "2m", 0.2385, 0, 0.74], ["Te", "2n", 0.2428, 0.5, 0.2533]], "relaxed_in": "r²SCAN+rVV10", "starting_structure": "a calculated one from the Alexandria database"}, "ground_state": {"method": "r²SCAN+rVV10", "program": "our DFT code", "energy_above_hull_meV_per_atom": 60, "magnetic_order": "none"}, "run_times": {"this_property": ["Our DFT code, r²SCAN+rVV10 single point with Bader charges (8 atoms, 384 k-points): 15 s on 16 vCPUs (AMD EPYC)."]}}